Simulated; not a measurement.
{"formula": "Cs3Pa3ZrTe8", "space_group": "R-3m", "property": "electric field gradients and quadrupole couplings", "method": {"name": "r²SCAN+rVV10", "program": "dft", "known_error": "In our tests on 74 crystals, none a known magnet or with a U, 83 quadrupole couplings lay typically 10% from the measured ones, but small ones can be far off, and in four salts with nearly degenerate d orbitals Fe's Mössbauer splittings were mostly 1.6 to 3 times too large."}, "notes": ["The gradients are for atoms at rest. Vzz is the tensor's principal value of largest size. A coupling is the size of eQVzz/h, for the isotope's tabulated quadrupole moment Q (Stone, IAEA, INDC(NDS)-0833, 2021). A site's number counts its element's sites in the structure's order.", "Spin–orbit coupling is left out, which can move the gradients at and beside Pa and Te. In our tests it moved some heavy elements' by next to nothing, and Bi's in Bi₂Se₃ by over half.", "The gradients are those of the magnetic state, whose order, uneven filling of the orbitals or slight distortion can give a site a gradient or an asymmetry that the structure's symmetry forbids. Where it makes a site's atoms differ, the largest is given. An NQR line leaves out the hyperfine field of that order, which would split it.", "The remaining notes are on the crystal's structure and ground state.", "Few compounds of Pa have been made, so a missing competing phase is likelier than usual.", "A partly filled 5f shell has several states in r²SCAN, and a calculation can end in one that is up to 0.1 eV per atom above the lowest, with another gap and another ranking of the magnetic orders. In our tests, r²SCAN's volumes for metals with moments on uranium, plutonium or americium ran from 6% too small to 15% too large.", "The ground state's moments on protactinium are the spins alone, without the orbital moments that spin–orbit coupling brings. The real moments on protactinium, and their order, may be quite different, and in many such metals they vanish.", "DFT can miss strong correlation in the 5f bands of protactinium, so the real states at the Fermi level may be quite different.", "r²SCAN+rVV10 can give a metal moments that are too large, or that the real one lacks, and can choose the wrong order."], "caution": "Some of these results are doubtful; see the notes after them.", "values": {"sites": {"Cs": {"Vzz_1e21_V_per_m2": -10.5, "asymmetry": 0.41, "Vzz_axis": "along c", "isotope": "133Cs", "quadrupole_coupling_size_MHz": 0.873, "highest_NQR_line_MHz": 0.184}, "Pa": {"Vzz_1e21_V_per_m2": null}, "Zr": {"Vzz_1e21_V_per_m2": -0.42, "asymmetry": 0.0, "isotope": "91Zr", "quadrupole_coupling_size_MHz": 1.79, "highest_NQR_line_MHz": 0.536}, "Te1": {"Vzz_1e21_V_per_m2": 0.01}, "Te2": {"Vzz_1e21_V_per_m2": 8.49, "asymmetry": 0.04}}}, "structure": {"cell": {"a": 8.68, "c": 27.759}, "sites": [["Cs", "9d", 0.5, 0, 0.5], ["Pa", "9e", 0.5, 0, 0], ["Zr", "3a", 0, 0, 0], ["Te", "6c", 0, 0, 0.2664], ["Te", "18h", 0.1609, 0.8391, 0.0639]], "relaxed_in": "r²SCAN+rVV10", "starting_structure": "a calculated one from the Alexandria database"}, "ground_state": {"method": "r²SCAN+rVV10", "program": "dft", "energy_above_hull_meV_per_atom": 50, "magnetic_order": "antiferromagnetic", "kind_of_order_is_decided_in_this_method": false}, "notes_on_the_results": {"notes": ["In 10²¹ V/m², Vzz comes out as −9.4 (asymmetry 0.27) at Pa. That isn't given as a value, since the f shell may be partly filled, and this calculation can't be relied on for which of its orbitals are filled.", "At Zr, Te1 and Te2, a coarser mesh of k-points may change the gradient by up to a quarter, or by 0.04 × 10²¹ V/m² where it is small.", "At Te1 the asymmetry comes out as 0.00. Only Vzz is given as a value, and it shows only that the gradient is near zero, since in a metal so small a one may be mostly the k-mesh's noise.", "The remaining notes are on the crystal's structure and ground state.", "The magnetic order is undecided, since the lowest states are too close to rank with confidence.", "The Zr ions lie on a symmetry axis and, by a rough count from the net moment, may have their d level partly filled. Uniform strains that split it led to no clearly lower state, but no run started from a Jahn–Teller distortion that alternates from ion to ion. So r²SCAN+rVV10 could have missed a gap that needs such a distortion, or an order of the orbitals or charges.", "Spin–orbit coupling takes the ground state's density of states at the Fermi level from 0.52 to 0.84 per eV per atom. So large a change may come from a sharp peak, and is then unreliable."]}, "run_times": {"this_property": ["r²SCAN+rVV10 single point with electric field gradients, 2 runs (30 atoms, spin-polarised): 3.0 min (50 k-points) and 3.7 min (100 k-points) on 16 vCPUs (Intel Xeon)."]}}